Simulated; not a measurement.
{"formula": "NaLa6OsI12", "space_group": "R-3", "property": "a calculation that gave no result", "of": {"calculation": "a fit to the energies of spin orders", "settings": {"transition": "Néel"}}, "method": {"name": "a fit to the energies of spin orders, for the crystal as relaxed in r²SCAN+rVV10", "program": "The DFT code for the ground state"}, "notes": ["The remaining notes are on the crystal's structure and ground state.", "With spin–orbit coupling a gap in r²SCAN+rVV10 is usually too narrow, so it needn't be nearer the real one than the gap without.", "r²SCAN+rVV10 can choose the wrong magnetic order, or give one to a crystal that really has none."], "caution": "The crystal's structure or ground state is in some doubt; see the notes after the results.", "structure": {"cell": {"a": 16.133, "c": 11}, "sites": [["Na", "3a", 0, 0, 0], ["La", "18f", 0.0455, 0.1621, 0.3481], ["Os", "3b", 0, 0, 0.5], ["I", "18f", 0.0196, 0.5883, 0.1653], ["I", "18f", 0.0515, 0.1829, 0.8368]], "relaxed_in": "r²SCAN+rVV10", "starting_structure": "a measured one from the Crystallography Open Database"}, "ground_state": {"method": "r²SCAN+rVV10", "program": "dft", "energy_above_hull_meV_per_atom": 0, "magnetic_order": "antiferromagnetic"}, "notes_on_the_results": {"notes": ["The calculation in r²SCAN+rVV10 gave no ordering temperature. The couplings were to be fitted to the energies of collinear orders. 12 runs were made, in cells of up to 40 atoms, of which 10 are left out, for moments that changed their sizes or directions. The k-meshes have 27 points. That leaves too few to fix the couplings, so there are no values. Spins that turn over or change size with their order don't follow a Heisenberg model.", "The remaining notes are on the crystal's structure and ground state.", "The ground state's band edges weren't searched for again with spin–orbit coupling, so its gap with that may be too wide.", "Where a spin is spread over several atoms, as here, the gap in r²SCAN+rVV10 was typically about half of HSE06's in our tests."]}, "run_times": {"this_calculation": ["r²SCAN+rVV10 single point, 12 runs (3×3×3 k-mesh, spin-polarised): from 15 s (20 atoms) to 2.0 min (40 atoms) on 16 vCPUs (AMD EPYC), summing to 8.7 min."]}}